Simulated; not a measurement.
{"formula": "Ti2TaIr3", "space_group": "Pmma", "property": "relaxed structure and formation energy", "method": {"name": "r²SCAN", "program": "dft", "known_error": "On alloys and other crystals with few anions or none in our tests, it missed measured formation enthalpies by 0.05 eV per atom and volumes by 1.5% on average. Its competing phases and elements may have used any of our builds. Put on one zero, their energies agreed within 0.13 meV per atom in nine of ten, but about one magnetic run in fifty ended in another state."}, "notes": ["A learned potential took the relaxation's first steps, and DFT finished it. No distortion of lower symmetry was looked for, except any that an order of spins or orbitals brings, so the crystal may be unstable against one.", "The values with spin–orbit coupling rest on a further run, with no atom moved. All the others leave it out.", "The hull is built from a list of measured and predicted phases of these elements, in the same method. Most of those were relaxed by a learned potential and then loosely by DFT, which in a few left the potential's cell as it was.", "In our tests the cohesive energies of 22 transition metals missed by 0.4 eV per atom on average, and a compound carries its elements' errors in proportion.", "The states at the Fermi level are averaged over about 0.1 eV.", "A label such as Ir1 counts that element's sites, in the structure's order.", "The formation energy is relative to ω-Ti (lower in r²SCAN than its usual form), bcc Ta and fcc Ir.", "Our list of phases has no other structure of this formula, so none was compared."], "values": {"formation_energy_eV_per_atom": -0.813, "energy_above_hull_meV_per_atom": 56, "cohesive_energy_eV_per_atom": 7.26, "band_gap_eV": 0.0, "states_at_fermi_level_per_eV_per_atom": 0.84, "unenhanced_sommerfeld_coefficient_mJ_per_K2_per_mol_of_atoms": 1.97, "density_g_per_cm3": 15.46, "volume_Å3_per_atom": 15.27, "magnetic_order": "none", "formation_energy_with_spin_orbit_eV_per_atom": -0.811, "band_gap_with_spin_orbit_eV": 0.0, "states_at_fermi_level_with_spin_orbit_per_eV_per_atom": 0.84, "dimensions_of_bonding": 3, "is_polar": false, "nearest_neighbours_Å": {"Ti–Ir": 2.64, "Ta–Ir": 2.71}, "neighbours": {"Ti": "8 Ir at 2.64 to 2.81 Å, 4 Ti (2 at 2.88, 1 at 3.25 and 1 at 3.41 Å) and 1 Ta at 2.91 Å", "Ta": "8 Ir (2 at 2.71, 2 at 2.80 and 4 at 2.81 Å), 2 Ta at 2.88 Å and 2 Ti at 2.91 Å [anticuboctahedron]", "Ir1": "4 Ti at 2.68 Å, 4 Ta (2 at 2.71 and 2 at 2.80 Å) and 4 Ir (2 at 2.88 and 2 at 2.96 Å) [anticuboctahedron]", "Ir2": "6 Ti (2 at 2.64, 2 at 2.71 and 2 at 2.81 Å), 2 Ta at 2.81 Å and 5 Ir at 2.88 to 3.13 Å"}, "lowest_mixture_of_other_formulas": [{"formula": "Ti5TaIr6", "space_group": "Immm", "share_of_atoms": 0.8, "formation_energy_eV_per_atom": -0.923, "structure_is_from": "Alexandria"}, {"formula": "TaIr", "space_group": "Cmcm", "share_of_atoms": 0.2, "formation_energy_eV_per_atom": -0.652, "structure_is_by_analogy": true}], "energy_above_that_mixture_meV_per_atom": 56}, "structure": {"cell": {"a": 13.539, "b": 2.882, "c": 4.697}, "sites": [["Ti", "4i", 0.087, 0, 0.2382], ["Ta", "2e", 0.25, 0, 0.6428], ["Ir", "2f", 0.25, 0.5, 0.1311], ["Ir", "4j", 0.0759, 0.5, 0.7511]], "relaxed_in": "r²SCAN", "before_relaxation": {"source": "a calculated one, made by putting other elements into a structure from the Materials Project or the Crystallography Open Database and relaxing it with the learned potential PET-OMat", "space_group": "Pmma", "cell": {"a": 13.59, "b": 2.896, "c": 4.726}, "sites": [["Ti", "4i", 0.087, 0, 0.2385], ["Ta", "2e", 0.25, 0, 0.6388], ["Ir", "2f", 0.25, 0.5, 0.131], ["Ir", "4j", 0.0758, 0.5, 0.7527]]}}, "notes_on_the_results": {"notes": ["The TaIr in the mixture lies 11 meV per atom below a measured form, which is in space group Pmma (COD 1523600).", "No lower state came from starting with parallel or opposed spins."]}, "run_times": {"relaxation_and_ground_state": ["The learned potential PET-MAD, first guess at the structure, which DFT may not use (12 atoms): 16 s on 4 vCPUs (AMD EPYC).", "r²SCAN single point, 9 runs (12 atoms): from 8 s (180 k-points, light settings) to 45 s (48 k-points, spin-polarised) on 4 vCPUs, summing to 3.7 min.", "r²SCAN single point, 4 runs (spin-polarised, light settings): from 14 s (12 atoms, 180 k-points) to 26 s (24 atoms, 100 k-points) on 16 vCPUs (AMD EPYC), summing to 81 s.", "r²SCAN relaxation (12 atoms, 216 k-points, 6 steps): 70 s on 4 vCPUs (Intel Xeon Platinum 8175M).", "r²SCAN single point with band energies (12 atoms, 240 k-points, bands at 219 k-points): 26 s on 4 vCPUs (AMD EPYC 9R45).", "r²SCAN single point with density of states (12 atoms, 120 k-points, 960-point k-mesh for the density of states): 23 s on 4 vCPUs (Intel Xeon 6975P-C).", "r²SCAN+SOC single point with density of states (12 atoms, 120 k-points, 960-point k-mesh for the density of states): 87 s on 16 vCPUs (Intel Xeon).", "Together these used 68 vCPU-minutes."]}}